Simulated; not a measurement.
{"formula": "LaMg2InGe", "space_group": "I4mm", "property": "magnetic ground state among collinear orders", "method": {"name": "r²SCAN", "program": "dft", "known_error": "On metals with no moment on V to Ni or in an f shell in our tests, it told rightly whether a magnet has a net moment or is an antiferromagnet in 4 of 7, gave moments to 7 of 18 that have no magnetic order, and made weak magnets' moments several times too large. Its competing phases and elements may have used any of our builds. Put on one zero, their energies agreed within 0.13 meV per atom in nine of ten, but about one magnetic run in fifty ended in another state."}, "notes": ["The moments are spins alone, and a site's is that within a sphere whose radius is about 0.4 of its atom's shortest bond.", "The polarisation is averaged over about 0.1 eV."], "caution": "Some of these results are doubtful; see the notes after them.", "structure": {"cell": {"a": 4.48, "c": 12.177}, "sites": [["La", "2a", 0, 0, 0], ["Mg", "4b", 0, 0.5, 0.2355], ["In", "2a", 0, 0, 0.3821], ["Ge", "2a", 0, 0, 0.6012]], "relaxed_in": "r²SCAN", "starting_structure": "a calculated one from the Open Quantum Materials Database"}, "values": {"magnetic_order": "ferromagnetic", "kind_of_order_is_decided_in_this_method": true, "net_moment_μB_per_formula_unit": 0.4, "magnetisation_T": 0.038, "site_moments_μB": {"La": 0.12}, "spin_polarisation_at_fermi_level_percent": 0, "list_of_orders": [{"order": "parallel spins", "energy_meV_per_magnetic_atom": -5.2}, {"order": "no moments", "energy_meV_per_magnetic_atom": 0}]}, "ground_state": {"method": "r²SCAN", "program": "dft", "energy_above_hull_meV_per_atom": 39}, "notes_on_the_results": {"notes": ["By their coarse meshes of k-points, the list's energies can be several meV off.", "DFT often gives a metal weak moments that the real one lacks, so this one's may not be real.", "This is the lowest state found from five collinear starts. The list's distances and energies, per La, are from rougher runs with fewer k-points, on the structure relaxed from parallel spins. With the two compared states relaxed and with the full k-points, the best other state lies 7.2 meV per La higher. Most of the moment lies outside the spheres of the atoms that count as magnetic, so these energies aren't couplings between those atoms' spins."]}}